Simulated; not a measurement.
{"formula": "KCd2P3O10", "space_group": "P2_1/m", "property": "band gap", "method": {"name": "HSE06, without phonons or spin–orbit coupling, but for the values that name the coupling", "program": "dft", "known_error": "In our tests on crystals other than halides to which it gave 4 to 6 eV, HSE06 missed 14 measured band gaps by 0.4 eV on average, nearly always too narrow, and 28 edges of absorption by as much, either way."}, "values": {"band_gap_eV": 5.47, "gap_type": "direct", "valence_top_at": "Γ", "conduction_bottom_at": "Γ", "least_direct_gap_eV": 5.47, "band_gap_with_spin_orbit_eV": 5.47}, "structure": {"cell": {"a": 5.366, "b": 12.057, "c": 6.762, "beta": 106.84}, "sites": [["K", "2e", 0.2476, 0.25, 0.0184], ["Cd", "4f", 0.3461, 0.5967, 0.31], ["P", "2e", 0.0717, 0.25, 0.4949], ["P", "4f", 0.2065, 0.565, 0.7832], ["O", "2e", 0.3535, 0.25, 0.6209], ["O", "2e", 0.8718, 0.25, 0.6112], ["O", "4f", 0.0348, 0.1458, 0.3471], ["O", "4f", 0.0744, 0.0429, 0.7997], ["O", "4f", 0.3278, 0.6257, 0.9828], ["O", "4f", 0.3964, 0.5572, 0.6519]], "relaxed_in": "r²SCAN", "starting_structure": "a calculated one from the Open Quantum Materials Database"}, "ground_state": {"method": "r²SCAN", "program": "dft", "energy_above_hull_meV_per_atom": 0, "band_gap_eV": 4.27, "magnetic_order": "none"}, "notes_on_the_results": {"notes": ["Spin–orbit coupling doesn't change the gap in r²SCAN on this structure, and so is taken not to change HSE06's."]}, "run_times": {"this_property": ["HSE06 single point with band energies (32 atoms, 12 k-points, bands at 7 k-points): 29 s on 16 vCPUs (Intel Xeon).", "r²SCAN+SOC single point with band energies (32 atoms, 24 k-points, with a search for the band edges over many further k-points): 53 s on 16 vCPUs (Intel Xeon).", "Together these used 22 vCPU-minutes.", "Of these, the runs added for a study of the band edges with spin–orbit coupling (methods run: r²SCAN+SOC) used 14 vCPU-minutes.", "A calculation may also rest on runs that weren't added for it."]}}